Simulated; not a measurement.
{"formula": "Ca5Zn2Sn", "space_group": "I4/mcm", "property": "core-level shift in X-ray photoemission", "of": {"line": "Ca 2p", "reference": "calcium, in space group 225"}, "method": {"name": "r²SCAN without spin–orbit coupling, with a core electron lifted to the Fermi level on one atom in a supercell of 64 atoms, and the valence electrons relaxed (ΔSCF). Our own script subtracts the reference crystal's result", "program": "VASP 6.6.1", "known_error": "Our only tests on magnets were ten lines of Fe, Co, Ni, NiO, Co₃Sn₂S₂, CuBi₂O₄ and VN (to which r²SCAN gives moments), of which divalent Cu's lay 1.5 eV below the measured one, and the others from 0.7 below to 0.4 above, while in ionic oxides without moments most lines were about 1 eV too high."}, "notes": ["The sites of Ca are numbered as the structure lists them, and a value without a site is the mean over its atoms.", "A positive shift is a higher binding energy than the reference's. The initial-state part is from the level's depth in the ground state, and the screening part is positive where the hole is screened less well than in the reference. Satellites, vibrations and surfaces are left out.", "The level's depth is from the crystal's own cell, and the screening part from two runs of the supercell with the same settings, with the hole and without. There the hole's atom is a species of its own, and the others may have softer PAW files.", "The reference was calculated at its measured structure."], "caution": "The crystal's structure or ground state is in some doubt; see the notes after the results.", "values": {"binding_energy_from_the_fermi_level_eV": 345.69, "binding_energy_shift_eV": -0.51, "initial_state_part_eV": -0.46, "screening_part_eV": -0.05, "binding_energy_from_the_fermi_level_by_site_eV": {"Ca1": 345.64, "Ca2": 345.71}, "binding_energy_shift_by_site_eV": {"Ca1": -0.56, "Ca2": -0.49}, "initial_state_part_by_site_eV": {"Ca1": -0.43, "Ca2": -0.47}, "screening_part_by_site_eV": {"Ca1": -0.12, "Ca2": -0.03}, "counted_from": "the Fermi level", "reference_counted_from": "the Fermi level"}, "structure": {"cell": {"a": 7.957, "c": 15.106}, "sites": [["Ca", "4c", 0, 0, 0], ["Ca", "16l", 0.1773, 0.6773, 0.1428], ["Zn", "8h", 0.3902, 0.8902, 0], ["Sn", "4a", 0, 0, 0.25]], "relaxed_in": "r²SCAN", "starting_structure": "a calculated one from the Alexandria database"}, "ground_state": {"method": "r²SCAN", "program": "our DFT code", "energy_above_hull_meV_per_atom": 8, "magnetic_order": "ferromagnetic", "kind_of_order_is_decided_in_this_method": false}, "notes_on_the_results": {"notes": ["The spins were started in the crystal's ferromagnetic order. The reference, calcium, is calculated with no moments allowed, so any shift includes what the moments themselves do. The hole changes its atom's valence moment from 0.0 to 0.8 μB at Ca1 and from 0.0 to 0.8 μB at Ca2. A real line then has satellites, and this is the energy of its best screened part.", "The remaining notes are on the crystal's structure and ground state.", "The magnetic order is undecided, since the lowest states are too close to rank with confidence. DFT often gives a metal weak moments that the real one lacks, so this one's may not be real."]}, "run_times": {"this_property": ["VASP, r²SCAN ground state with its core levels, 2 runs: 11 s (1 atom, 17×17×17 k-mesh) and 16 min (16 atoms, 200 k-points, spin-polarised) on 16 vCPUs.", "VASP, r²SCAN ΔSCF core-level binding energy from a ground state and a core-hole run, 3 runs: from 15 min (27 atoms, 3×3×3 k-mesh) to 4.8 h (64 atoms, 18 k-points, spin-polarised) on 16 vCPUs (AMD EPYC), summing to 8.2 h.", "Together these used 135 vCPU-hours.", "Its runs, timed or not, include those on its reference."]}}